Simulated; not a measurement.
{"formula": "CaTaGe", "space_group": "P4/nmm", "property": "relaxed structure and formation energy", "method": {"name": "r²SCAN", "program": "dft", "known_error": "On alloys and other crystals with few anions or none in our tests, it missed measured formation enthalpies by 0.05 eV per atom and volumes by 1.5% on average. Its competing phases and elements may have used any of our builds. Put on one zero, their energies agreed within 0.13 meV per atom in nine of ten, but about one magnetic run in fifty ended in another state."}, "notes": ["A learned potential took the relaxation's first steps, and DFT finished it. No distortion of lower symmetry was looked for, except any that an order of spins or orbitals brings, so the crystal may be unstable against one.", "The values with spin–orbit coupling rest on a further run, with no atom moved. All the others leave it out.", "The hull is built from a list of measured and predicted phases of these elements, in the same method. Most of those were relaxed by a learned potential and then loosely by DFT, which in a few left the potential's cell as it was.", "In our tests the cohesive energies of 22 transition metals missed by 0.4 eV per atom on average, and a compound carries its elements' errors in proportion.", "The states at the Fermi level are averaged over about 0.1 eV.", "The formation energy is relative to fcc Ca, bcc Ta and diamond Ge.", "Our list of phases has no other structure of this formula, so none was compared."], "caution": "Some of these results are doubtful; see the notes after them.", "structure": {"origin_choice": 2, "cell": {"a": 4.058, "c": 8}, "sites": [["Ca", "2c", 0.25, 0.25, 0.3429], ["Ta", "2a", 0.75, 0.25, 0], ["Ge", "2c", 0.25, 0.25, 0.7667]], "relaxed_in": "r²SCAN", "before_relaxation": {"source": "a calculated one from the Alexandria database", "space_group": "P4/nmm", "origin_choice": 2, "cell": {"a": 4.07, "c": 8.046}, "sites": [["Ca", "2c", 0.25, 0.25, 0.3438], ["Ta", "2a", 0.75, 0.25, 0], ["Ge", "2c", 0.25, 0.25, 0.765]]}}, "values": {"formation_energy_eV_per_atom": -0.484, "energy_above_hull_meV_per_atom": 72, "cohesive_energy_eV_per_atom": 5.12, "band_gap_eV": 0.0, "states_at_fermi_level_per_eV_per_atom": 0.48, "unenhanced_sommerfeld_coefficient_mJ_per_K2_per_mol_of_atoms": 1.13, "density_g_per_cm3": 7.4, "volume_Å3_per_atom": 21.96, "magnetic_order": "none", "list_of_orders": [{"order": "parallel spins", "energy_meV_per_magnetic_atom": -0.7}, {"order": "no moments", "energy_meV_per_magnetic_atom": 0}], "formation_energy_with_spin_orbit_eV_per_atom": -0.484, "band_gap_with_spin_orbit_eV": 0.0, "states_at_fermi_level_with_spin_orbit_per_eV_per_atom": 0.48, "dimensions_of_bonding": 3, "is_polar": false, "nearest_neighbours_Å": {"Ta–Ge": 2.76, "Ca–Ge": 3.0}, "neighbours": {"Ca": "5 Ge (4 at 3.00 and 1 at 3.39 Å), 4 Ta at 3.41 Å and 4 Ca at 3.81 Å", "Ta": "4 Ge at 2.76 Å, 4 Ta at 2.87 Å and 4 Ca at 3.41 Å", "Ge": "4 Ta at 2.76 Å and 5 Ca (4 at 3.00 and 1 at 3.39 Å)"}, "lowest_mixture_of_other_formulas": [{"formula": "Ca2Ge", "space_group": "Pnma", "share_of_atoms": 0.5, "formation_energy_eV_per_atom": -0.723, "structure_is_from": "the Materials Project"}, {"formula": "Ta5Ge3", "space_group": "I4/mcm", "share_of_atoms": 0.333, "formation_energy_eV_per_atom": -0.418, "structure_is_from": "our own calculations"}, {"formula": "Ta3Ge", "space_group": "P4_2/n", "share_of_atoms": 0.167, "formation_energy_eV_per_atom": -0.329, "structure_is_from": "the Materials Project"}], "energy_above_that_mixture_meV_per_atom": 72}, "notes_on_the_results": {"notes": ["This is the lowest state found from eight collinear starts. The list's distances and energies, per Ta, are from rougher runs with fewer k-points, on the structure relaxed from parallel spins. With the two compared states relaxed and with the full k-points, the lowest of them loses its moments."]}, "run_times": {"relaxation_and_ground_state": ["The learned potential PET-MAD, first guess at the structure, which DFT may not use (6 atoms): 15 s on 4 vCPUs (AMD EPYC).", "r²SCAN single point, 16 runs: from 6 s (6 atoms, 216 k-points, light settings) to 23 s (6 atoms, 648 k-points, spin-polarised) on 4 vCPUs, summing to 3.4 min.", "r²SCAN single point (12 atoms, 108 k-points, spin-polarised, light settings): 9 s on 16 vCPUs (AMD EPYC).", "r²SCAN relaxation (6 atoms, 294 k-points, 5 steps): 17 s on 4 vCPUs (AMD EPYC).", "r²SCAN single point with band energies (6 atoms, 384 k-points, bands at 160 k-points): 11 s on 4 vCPUs (Intel Xeon).", "r²SCAN single point with density of states (6 atoms, 144 k-points, 1,152-point k-mesh for the density of states): 15 s on 4 vCPUs (Intel Xeon).", "r²SCAN+SOC single point with density of states (6 atoms, 144 k-points, 1,152-point k-mesh for the density of states): 12 s on 16 vCPUs (AMD EPYC).", "Together these used 23 vCPU-minutes."]}}